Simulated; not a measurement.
{"formula": "Ba2MgBiSb", "space_group": "Cmc2_1", "property": "point defect", "of": {"defect": "C on Sb's site"}, "method": {"name": "r²SCAN+rVV10 supercell at one k-point, searched from several starting structures in PBEsol, corrected for its size, and set against HSE06's band edges", "program": "VASP 6.6.1, with our DFT code for the band edges and the permittivity, and pydefect 0.10.1 for the correction", "known_error": "Twenty-four acceptors' levels were 0.26 eV from measured ones on average, and mostly too deep; formation energies were 0.5 eV off for Schottky and Frenkel pairs, nearly all in halides, and a like calculation of neutral oxygen vacancies was 0.8 eV off."}, "notes": ["Charges from +1 to −1 were calculated, in a supercell of 50 atoms whose images lie 12.8 Å apart. There, at one mean-value k-point, away from Γ, VASP relaxed ten defect structures with PBEsol, and then, with r²SCAN+rVV10, the best at each charge that the defect held. A relaxation stops, often at its first step in the second functional, once it is predicted to gain under 4 meV more in the first or 8 meV in the second, and that gain is counted. One that runs out of steps may have up to 50 meV left. The size correction (after Kumagai and Oba) uses a static permittivity of 15.3 to 15.9 by axis.", "Each charge's spin was chosen at a k-point that splits degenerate levels, and in PBEsol unless another came close there, so a higher one may be the true one. Only the nearest neighbours are listed, so longer bonds may be left out.", "The remaining notes are on the crystal's structure and ground state.", "The ground state's two gaps alone don't show whether spin–orbit coupling has inverted the bands.", "Without spin–orbit coupling, the gap in r²SCAN+rVV10 of a compound of Pb, Bi or Po can be far wider than the real one, as it is in PbTe and Bi₂Te₃.", "With spin–orbit coupling a gap in r²SCAN+rVV10 is usually too narrow, unless the bands are inverted, so it needn't be nearer the real one than the gap without."], "caution": "Some of these results are doubtful; see the notes after them.", "structure": {"cell": {"a": 4.957, "b": 18.597, "c": 8.423}, "sites": [["Ba", "4a", 0, 0.033, 0], ["Ba", "4a", 0, 0.2022, 0.3171], ["Mg", "4a", 0, 0.4085, 0.145], ["Bi", "4a", 0, 0.1693, 0.7258], ["Sb", "4a", 0, 0.44, 0.7946]], "relaxed_in": "r²SCAN+rVV10", "starting_structure": "a calculated one from the Open Quantum Materials Database"}, "values": {"host_band_gap_eV": 1.19, "stable_charges": [1, 0, -1], "transition_levels": [{"charges": "+1/0", "above_valence_band_eV": 0.18, "below_conduction_band_eV": 1.01}, {"charges": "0/-1", "above_valence_band_eV": 0.68, "below_conduction_band_eV": 0.51}], "formation_energy_with_fermi_level_at_valence_band_top_eV": {"+1": 3.38, "0": 3.57, "-1": 4.25}, "formation_energy_with_fermi_level_in_mid_gap_eV": 3.57, "growth_for_these_energies": {"favours_the_defect": "most", "chemical_potentials_from_elements_at_0_K_eV": {"C": -0.06, "Sb": -2.13}, "in_equilibrium_with": ["the phases into which the crystal would decompose, in its place", "elemental Mg", "solid Ba₂MgBi₂ (structure by analogy)", "solid Ba₂MgSb₂ (structure by analogy)", "solid Ba₅Bi₃ from the Materials Project", "solid BaC₆ from the Materials Project"]}, "unpaired_electrons": {"+1": 2, "0": 1, "-1": 0}, "capture_of_a_carrier": {"charge_before": -1, "captures": "hole", "zero_phonon_line_eV": 0.68, "relaxation_energy_eV": 0.26, "mean_phonon_energy_meV": 23, "huang_rhys_factor": 11.2, "classical_barrier_to_nonradiative_capture_eV": 0.17, "emission_peak_if_radiative_eV": 0.42, "emission_width_at_300_K_eV": 0.28}}, "ground_state": {"method": "r²SCAN+rVV10", "program": "our DFT code", "energy_above_hull_meV_per_atom": 5, "magnetic_order": "none"}, "notes_on_the_results": {"notes": ["Aligned by the mean electrostatic potential, HSE06's valence-band top lies 0.17 eV below r²SCAN+rVV10's, and its conduction-band bottom 0.10 eV above r²SCAN+rVV10's, whose gap is 0.92 eV with the supercell's settings. These values leave out spin–orbit coupling, which narrows the ground state's gap by 0.30 eV. Unless it is said below, a deep level stays put while those edges move, so its depth changes by that edge's shift.", "At a charge of −1, it has 2 Mg at 2.17 to 2.22 Å and 4 Ba at 2.88 to 3.53 Å, where Sb had 2 Mg at 3.01 to 3.09 Å and 6 Ba at 3.48 to 3.63 Å (of which 2 Ba are now 4.15 to 4.28 Å away), and lies 0.7 Å off the site, and one Mg atom has moved 1.1 Å towards the defect's site. At a charge of 0, with one unpaired electron and 72% of the atoms' spin on one C, it has 2 Mg at 2.26 Å and 4 Ba at 2.78 to 3.73 Å, where Sb had 2 Mg at 3.01 to 3.09 Å and 6 Ba at 3.48 to 3.63 Å (of which 2 Ba are now 4.24 to 4.33 Å away), and lies 0.8 Å off the site. At a charge of +1, with two unpaired electrons and 72% of the atoms' spin on one C, it has 2 Mg at 2.34 Å and 2 Ba at 2.91 Å, where Sb had 2 Mg at 3.01 to 3.09 Å and 6 Ba at 3.48 to 3.63 Å (of which 4 Ba are now 3.84 to 4.44 Å away), and lies 0.9 Å off the site.", "These energies put the crystal 5 meV per atom above its competing phases of other formulas, which is within the functional's error, so it is taken as level with them, which narrows the chemical potentials' range or fixes them.", "At a charge of −1 the defect can capture a hole from the valence-band top, which frees 0.68 eV. The atoms then move, by 4.3 amu^½ Å in mass-weighted distance, and give 0.26 eV to phonons, so the emission peaks at 0.42 eV. Of that relaxation, 0.07 eV is the correction for the cell's size, mostly for the ions' polarisation beyond it. The motion and its forces are only those within the cell. By the forces that set off that motion, the phonons' mean energy is 23 meV, and so the Huang–Rhys factor is 11. That makes the band 0.18 eV wide at half its height in the cold, and 0.28 eV at 300 K. The two states' parabolas cross 0.17 eV up, which is the classical barrier to capture without light. Any error in HSE06's gap passes into these energies. Stiff modes rule the phonons' mean energy, so the Huang–Rhys factor is a lower bound. In our tests in GaN, this method's emission peaks were 0.15 to 0.9 eV too low.", "Another form of this crystal is 1 meV per atom lower, so this one may be unstable to a distortion that this supercell can't hold."]}, "run_times": {"this_property": ["Our DFT code, r²SCAN single point, 2 runs (10 atoms): 15 s (24 k-points) and 37 s (144 k-points) on 4 vCPUs (AMD EPYC).", "Our DFT code, r²SCAN single point with band energies, 2 runs (10 atoms, 24 k-points): 18 s (bands at 9 k-points) and 37 s (bands at 47 k-points) on 4 vCPUs (AMD EPYC).", "Our DFT code, HSE06 single point with band energies (10 atoms, 48 k-points, bands at 2 k-points): 1.8 min on 32 vCPUs (AMD EPYC).", "Our DFT code, r²SCAN single point with band energies (10 atoms, 48 k-points, bands at 4 k-points): 18 s on 4 vCPUs (AMD EPYC).", "Our DFT code, r²SCAN DFPT Γ-point phonons, permittivity and Born charges with their ground state (10 atoms, 60 k-points, 225-point k-mesh for the density and further k-points of its own for the field's response): 2.5 min on 16 vCPUs (AMD EPYC).", "pydefect, finite-size charge corrections, 16 runs: 2 to 4 s each on 4 vCPUs (AMD EPYC), summing to 38 s.", "Its runs, timed or not, include those on the perfect crystal, and any on an element, but not those behind its hull of competing phases."]}}